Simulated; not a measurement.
{"formula": "Th7Fe3", "space_group": "P6_3mc", "property": "electric field gradients and quadrupole couplings", "method": {"name": "r²SCAN", "program": "dft", "known_error": "In our tests on 74 crystals, none a known magnet or with a U, 83 quadrupole couplings lay typically 10% from the measured ones, but small ones can be far off, and in four salts with nearly degenerate d orbitals Fe's Mössbauer splittings were mostly 1.6 to 3 times too large."}, "notes": ["The gradients are for atoms at rest. Vzz is the tensor's principal value of largest size. A coupling is the size of eQVzz/h, for the isotope's tabulated quadrupole moment Q (Stone, IAEA, INDC(NDS)-0833, 2021). A site's number counts its element's sites in the structure's order.", "Spin–orbit coupling is left out, which can move the gradients at and beside Th. In our tests it moved some heavy elements' by next to nothing, and Bi's in Bi₂Se₃ by over half.", "We haven't compared a gradient at Th1, Th2 and Th3 with measurement, so the known error doesn't cover it.", "The gradients are those of the magnetic state, whose order, uneven filling of the orbitals or slight distortion can give a site a gradient or an asymmetry that the structure's symmetry forbids. Where it makes a site's atoms differ, the largest is given. An NQR line leaves out the hyperfine field of that order, which would split it.", "The remaining notes are on the crystal's structure and ground state.", "r²SCAN puts the magnetic metals Cr, Fe and Co too low in energy beside many of their compounds, so one that has been made can seem unstable, most of all where that element is among its competing phases.", "r²SCAN can give a metal moments that are too large, or that the real one lacks, and can choose the wrong order."], "caution": "Some of these results are doubtful; see the notes after them.", "structure": {"cell": {"a": 9.642, "c": 6.283}, "sites": [["Th", "2b", "1/3", "2/3", 0], ["Th", "6c", 0.1241, 0.8759, 0.2275], ["Th", "6c", 0.4581, 0.5419, 0.5262], ["Fe", "6c", 0.1828, 0.8172, 0.765]], "relaxed_in": "r²SCAN", "starting_structure": "a calculated one from the Materials Project"}, "values": {"sites": {"Th1": {"Vzz_1e21_V_per_m2": -17.8, "asymmetry": 0.0, "Vzz_axis": "along c", "isotope": "229Th", "quadrupole_coupling_size_MHz": 1338, "highest_NQR_line_MHz": 401}, "Th2": {"Vzz_1e21_V_per_m2": -35.9, "asymmetry": 0.74, "Vzz_axis": "at 84° to its shortest bond (to Fe)", "isotope": "229Th", "quadrupole_coupling_size_MHz": 2697, "highest_NQR_line_MHz": 745}, "Th3": {"Vzz_1e21_V_per_m2": 10.2, "asymmetry": 0.38, "Vzz_axis": "at 70° to its shortest bond (to Fe)", "isotope": "229Th", "quadrupole_coupling_size_MHz": 769, "highest_NQR_line_MHz": 225}, "Fe": {"Vzz_1e21_V_per_m2": -3.85, "asymmetry": 0.68}}}, "ground_state": {"method": "r²SCAN", "program": "dft", "energy_above_hull_meV_per_atom": 73, "magnetic_order": "antiferromagnetic"}, "notes_on_the_results": {"notes": ["At Fe, a coarser mesh of k-points may change the gradient by up to a quarter, or by 0.04 × 10²¹ V/m² where it is small."]}, "run_times": {"this_property": ["r²SCAN single point with electric field gradients, 2 runs (20 atoms, spin-polarised): 3.1 min (200 k-points) and 4.6 min (490 k-points) on 16 vCPUs (AMD EPYC)."]}}